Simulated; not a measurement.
{"formula": "Ba3Bi2TeO9", "space_group": "P-3c1", "property": "elastic stiffness", "method": {"name": "r²SCAN, from the stresses under small strains with the atoms relaxed, at 0 K", "program": "dft", "known_error": "In our tests of r²SCAN on semiconductors and insulators without moments, the bulk modulus was typically 6% from the measured one (167 crystals), and the shear modulus 4%, mostly too high (57)."}, "notes": ["The values leave out spin–orbit coupling.", "The remaining notes are on the crystal's structure and ground state.", "With spin–orbit coupling a gap in r²SCAN is usually too narrow, so it needn't be nearer the real one than the gap without."], "caution": "Some of these results are doubtful; see the notes after them.", "values": {"bulk_modulus_GPa": null, "shear_modulus_GPa": null, "young_modulus_GPa": null, "poisson_ratio": null, "elastically_stable": null, "elastic_constants_GPa": null, "density_g_per_cm3": 7.39}, "structure": {"cell": {"a": 6.212, "c": 14.819}, "sites": [["Ba", "2a", 0, 0, 0.25], ["Ba", "4d", "1/3", "2/3", 0.081], ["Bi", "4d", "1/3", "2/3", 0.3324], ["Te", "2b", 0, 0, 0], ["O", "6f", 0.4459, 0, 0.25], ["O", "12g", 0.0759, 0.2857, 0.9248]], "relaxed_in": "r²SCAN", "starting_structure": "a measured one from the Crystallography Open Database"}, "ground_state": {"method": "r²SCAN", "program": "dft", "energy_above_hull_meV_per_atom": 0, "magnetic_order": "none"}, "notes_on_the_results": {"notes": ["A strain of about 1% moves atoms by up to 0.18 Å, too far for the stresses to be taken as linear in it, so there are no reliable elastic constants. The crystal is very soft along that motion, or unstable. Atoms of the site O2, counting that element's sites in the structure's order, move furthest, one of them roughly along [111], under the strain ε₃ = +1%, ε₄ = +0.7%, ε₅ = −1.3% (x along a and y in the plane of a and b).", "A linear fit to the stresses all the same gives, in GPa, C₁₁ = 163, C₁₂ = 108, C₁₃ = 74.0, C₃₃ = 131, C₄₄ = 25.5, C₁₄ = −2.1 (atoms relaxed under strains of about 1%, x along a and y in the plane of a and b). Hill's mean of those gives a bulk modulus of 106 GPa and a shear modulus of 28.5 GPa. These numbers may be far off, and don't count as results.", "The remaining notes are on the crystal's structure and ground state.", "Without spin–orbit coupling, a wide gap in r²SCAN of an oxide of Bi is typically within about 10% of the measured edge of absorption."]}, "run_times": {"this_property": ["r²SCAN relaxation in a fixed cell for the elastic constants, 4 runs (30 atoms, 50 k-points): from 37 s (6 steps) to 52 s (8 steps) on 16 vCPUs (AMD EPYC), summing to 2.9 min."]}}